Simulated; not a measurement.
{"formula": "Na2AgPbF8", "space_group": "Cmmm", "property": "refractive index and optical absorption", "method": {"name": "r²SCAN by independent particles, moved to HSE06's gap, without excitons, local fields, phonons or spin–orbit coupling", "program": "dft", "known_error": "We have no test on magnets, and in our tests on 54 other crystals with direct gaps over 1.2 eV, it missed the refractive index measured below the gap by 3% on average."}, "notes": ["The onsets share the error of HSE06's gap. We have no test on such magnets, and in our tests on 44 magnetic insulators of 3d metals HSE06 missed the measured gap by 0.7 eV on average.", "The remaining notes are on the crystal's structure and ground state.", "r²SCAN can choose the wrong magnetic order, or give one to a crystal that really has none."], "caution": "Some of these results are doubtful; see the notes after them.", "structure": {"cell": {"a": 6.941, "b": 7.295, "c": 7.078}, "sites": [["Na", "4k", 0, 0, 0.2414], ["Ag", "2b", 0.5, 0, 0], ["Pb", "2c", 0.5, 0, 0.5], ["F", "4g", 0.2104, 0, 0], ["F", "4h", 0.2035, 0, 0.5], ["F", "8n", 0, 0.3114, 0.278]], "relaxed_in": "r²SCAN", "starting_structure": "a calculated one from the Alexandria database"}, "values": {"refractive_index_at_long_wavelengths": 1.54, "electronic_permittivity": 2.38, "refractive_index_at_589_nm": 1.58, "refractive_index_at_589_nm_by_polarisation": {"along a": 1.7, "along b": 1.48, "along c": 1.56}, "birefringence_at_long_wavelengths": 0.165, "birefringence_at_589_nm": 0.218, "abbe_number": 13, "onset_of_direct_absorption_at_1_per_μm_eV": 3.05, "onset_above_band_gap_eV": 0.03, "onset_of_direct_absorption_at_10_per_μm_eV": 3.05, "direct_absorption_at_589_nm_per_μm": 0, "efficiency_of_an_ideal_solar_cell_0.5_μm_thick_by_direct_absorption_percent": 1.2}, "ground_state": {"method": "r²SCAN", "program": "dft", "energy_above_hull_meV_per_atom": 32, "magnetic_order": "antiferromagnetic"}, "notes_on_the_results": {"notes": ["Every transition is moved up by 1.71 eV, which makes the least direct gap 3.05 eV, as in HSE06. The band gap in HSE06 is 3.02 eV, and without phonons nothing is absorbed between the two.", "The transition across r²SCAN's least direct gap is weak: its Kane energy 2|p|²/m is 0.09 eV, as a mean over polarisations (0.23 along a, 0.00 along b and 0.03 along c). No transition at that point up to 3.0 eV higher has a mean Kane energy of 1 eV. But absorption is strong just above that gap, so the transition across the least direct gap doesn't describe the edge.", "Some polarisation reaches 1 per μm at 3.05 eV, and each has done so by 3.78 eV. But they don't all reach it at once until 4.97 eV. By axis, it is first reached at 3.05 eV along a, 3.61 eV along b and 3.05 eV along c.", "Up to 10 eV, the mean ε₂, smoothed by 0.1 eV, has peaks of 2.7 at 5.2 eV, 1.7 at 6.4 eV, 0.78 at 7.9 eV and 2.6 at 9.2 eV.", "Sunlight (AM1.5G) offers 1.8 mA/cm² above the band gap of 3.02 eV, of which a film 500 nm thick on a mirror, with no reflection at its front, absorbs 0.5. With only the radiative loss of a perfect absorber with that gap, a film's efficiency would be 1.2%. That is as uncertain as the absorption near the edge.", "The shift exceeds the gap that it corrects, so the strength of the absorption near the edge is uncertain. Where that absorption is strong, the index is uncertain too, even at long wavelengths. In a magnet one shift for all transitions is crude, and those within an ion's own shell, which colour many such crystals, are missing. If p, d or f levels of Pb form a band edge, spin–orbit coupling mixes them, which can brighten a weak or forbidden transition, though not one that parity forbids, and can shrink the spread between polarisations.", "The order of its spins splits polarisations that the given structure makes alike, so the spread of the onsets is unsure, and the birefringence may owe something to that order.", "The remaining notes are on the crystal's structure and ground state.", "The crystal's relaxation began in space group P-1 with 12 atoms in the primitive cell, and ended within 0.03 Å of the higher symmetry of space group Cmmm.", "Without a U, the gap in r²SCAN of a compound with moments on an open d shell can be several times too narrow."]}, "run_times": {"this_property": ["HSE06 single point with band energies (24 atoms, 24 k-points, bands at 8 k-points, spin-polarised): 1.8 min on 16 vCPUs (Intel Xeon).", "r²SCAN single point with independent-particle optics (24 atoms, 120 k-points, 60-point k-mesh for the optics, 183 bands, k·p interpolation between the k-points, spin-polarised): 1.7 min on 16 vCPUs (Intel Xeon).", "r²SCAN single point with independent-particle optics (24 atoms, 120 k-points, 1 k-point for the optics, 32 empty bands, spin-polarised): 58 s on 16 vCPUs (Intel Xeon).", "Together these used 71 vCPU-minutes."]}}